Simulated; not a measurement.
{"formula": "Ti4V2In5", "space_group": "P2/m", "property": "Bader charges", "method": {"name": "r²SCAN, with Bader's analysis of the density", "program": "our DFT code", "known_error": "In our tests on over 100 crystals, our DFT code's and VASP's mean charges of an element differed by 0.01 e in the median, and by about 0.3 e at most, in perchlorates, where our DFT code's match a calculation with all the electrons."}, "notes": ["Sites are numbered by element in the order of the structure's list, and are given only where an element's atoms differ by 0.05 e or more.", "A Bader charge is not an oxidation state: in a salt it's usually smaller, and in an alloy it also counts how the atoms share the space.", "Our own script averages the atoms' charges, and gives any maximum of the density on a bond between two like atoms of a non-metal or metalloid to those atoms.", "Electrons between the atoms, as in an electride, count as an atom's unless the density has a maximum there."], "caution": "The crystal's structure or ground state is in some doubt; see the notes after the results.", "values": {"mean_charges_e": {"Ti": 0.96, "V": -0.51, "In": -0.57}, "charges_of_unlike_sites_e": {"Ti1": 1.01, "Ti2": 0.91, "In1": -0.43, "In2": -0.61, "In3": -0.59}, "mean_basin_volumes_Å3": {"Ti": 13.0, "V": 16.1, "In": 24.6}}, "structure": {"cell": {"a": 7.541, "b": 3.114, "c": 8.911, "beta": 97.82}, "sites": [["Ti", "2m", 0.2622, 0, 0.5753], ["Ti", "2m", 0.3137, 0, 0.1649], ["V", "2n", 0.44, 0.5, 0.3936], ["In", "1b", 0, 0.5, 0], ["In", "2n", 0.0502, 0.5, 0.3323], ["In", "2n", 0.3499, 0.5, 0.8648]], "relaxed_in": "r²SCAN", "starting_structure": "a calculated one from the Alexandria database"}, "ground_state": {"method": "r²SCAN", "program": "our DFT code", "energy_above_hull_meV_per_atom": 71, "magnetic_order": "antiferromagnetic", "kind_of_order_is_decided_in_this_method": false}, "notes_on_the_results": {"notes": ["The remaining notes are on the crystal's structure and ground state.", "The magnetic order is undecided, since the lowest states are too close to rank with confidence. Only some starts reach its moments, and DFT often gives such a metal moments that the real one lacks, so this one's may not be real."]}, "run_times": {"this_property": ["Our DFT code, r²SCAN single point with Bader charges (22 atoms, 240 k-points, spin-polarised): 2.0 min on 16 vCPUs (AMD EPYC)."]}}